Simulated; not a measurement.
{"material": "Pd₂Ga on ZnTe(110)", "family": "metallic compounds on III–V and II–VI semiconductors", "design": {"semiconductor": "ZnTe", "face": "(110)", "contact": "Pd2Ga"}, "name": "Pd₂Ga on ZnTe(110)", "semiconductor": "ZnTe", "semiconductor_face": "(110)", "contact": "Pd2Ga", "contact_structure": "relaxed from COD 8102983", "contact_space_group": "Pnma", "spin": "none, so any magnetic order is left out", "terminating_element": null, "segregated_element": null, "method": "Periodic cells of alternating semiconductor and contact, each with two interfaces and its own orientation of the contact, which takes the strain. The learned potential PET-MAD chose each cell's endings and arrangement. Our DFT code then relaxed all but the semiconductor's middle in r²SCAN (PAW, 480 eV). A barrier joins r²SCAN's Fermi level to the bulk's HSE06 band edges through the electrostatic potential in that middle, with spin–orbit coupling in the valence edge. It and the interface energy are means of the cell's two interfaces. The interface energy is against the bulk semiconductor and the strained contact, whose strain energy is the learned potential's, at the chemical potentials given, and against the pure element for any added atoms. A relaxation has settled once its forces are under 0.12 eV/Å and the next step promises under 0.03 eV, or once they are under 0.35 eV/Å and two steps have gained under 0.03 eV.", "check_against_measurements": {"summary": "This method failed its comparison with measurements on such contacts. Against 47 published barriers of cleanly laid contacts on III–V crystals, nearly all pure metals and two on an antimony-covered face, it was 0.30 eV off (root mean square), and 0.19 eV too low on average. The difference between two contacts on one crystal was 0.22 eV off, which is worse than the 0.17 eV of predicting none, though the difference between two semiconductors under one metal did beat that. These compounds, the ordered alloys and interface energies are unchecked. So these values are this method's, and aren't known to be a real contact's.", "properties": {}}, "notes": ["with one cell, the barrier is that of the arrangement found, and another search could give a different one", "every interface is clean and at 0 K; the search lets the outer 3 to 4 Å of each crystal mix, which for a reactive metal can take up most or all of the contact, as that may be only 11 Å thick", "the search is short and can miss the lowest arrangement, and the barriers have no image lowering or band bending", "the k-mesh is shifted to leave out the zone's centre, so states at a band's very edge aren't sampled; a negative barrier means that the Fermi level lies in the band, and its size is rough", "VASP supplied the band edges' small steps from the k-mesh to the true extrema, and the spin–orbit shift", "the comparison with measurements above has no II–VI crystal; in a separate one, electron barriers on ZnS, ZnTe and CdTe were nearly 0.4 eV too low"], "electron_barrier_eV": 0.92, "hole_barrier_eV": 1.04, "hse06_band_gap_eV": 1.96, "interface_energy_J_per_m2": 0.99, "values_are": "means over the cells", "cells_without_a_result": 0, "barrier_standard_error_eV": 0.14, "barrier_standard_error_is": "from the 0.14 eV by which such a contact's cells usually scatter", "chemical_potentials_against_the_elements_eV": {"Zn": -0.57, "Te": -0.57, "Pd": -0.49, "Ga": -0.98}, "cells": [{"contact_face": "(010)", "contact_strains_percent": [-4.0, -4.4], "area_angstrom2": 79.3, "formula": "Ga32Pd64Te36Zn36", "electron_barrier_eV": 0.92, "hole_barrier_eV": 1.04, "interface_energy_J_per_m2": 0.99, "rough_electron_barriers_at_the_semiconductors_upper_and_lower_faces_from_the_field_in_its_middle_eV": [0.98, 0.86], "k_mesh": [4, 4, 1], "largest_force_eV_per_angstrom": 0.046, "relaxation_settled": true, "thickest_mixed_layer_angstrom": 0.0, "contact_atoms": 96, "contact_atoms_over_3.6_angstrom_from_the_semiconductors": 72, "structure_from_the_learned_potential": {"lattice_angstrom": [[4.324, 6.115, 0.0], [-8.647, 6.115, 0.0], [-0.616, 2.902, 43.423]], "species": ["Pd", "Pd", "Pd", "Pd", "Pd", "Pd", "Ga", "Pd", "Pd", "Ga", "Ga", "Ga", "Ga", "Ga", "Pd", "Pd", "Ga", "Pd", "Pd", "Pd", "Ga", "Pd", "Pd", "Pd", "Zn", "Zn", "Zn", "Te", "Te", "Te", "Te", "Te", "Te", "Zn", "Zn", "Zn", "Zn", "Zn", "Te", "Zn", "Te", "Te", "Te", "Te", "Te", "Zn", "Zn", "Zn", "Te", "Te", "Te", "Zn", "Zn", "Zn", "Te", "Te", "Te", "Zn", "Zn", "Zn", "Te", "Te", "Te", "Zn", "Zn", "Zn", "Te", "Te", "Te", "Zn", "Zn", "Zn", "Te", "Te", "Te", "Zn", "Zn", "Zn", "Te", "Te", "Zn", "Te", "Zn", "Zn", "Zn", "Zn", "Zn", "Te", "Te", "Te", "Te", "Te", "Te", "Zn", "Zn", "Zn", "Pd", "Pd", "Pd", "Pd", "Ga", "Pd", "Pd", "Ga", "Pd", "Pd", "Ga", "Ga", "Ga", "Ga", "Ga", "Ga", "Pd", "Pd", "Pd", "Pd", "Pd", "Pd", "Pd", "Pd", "Ga", "Ga", "Pd", "Pd", "Ga", "Ga", "Pd", "Pd", "Pd", "Pd", "Pd", "Pd", "Pd", "Pd", "Pd", "Pd", "Ga", "Ga", "Pd", "Pd", "Ga", "Ga", "Pd", "Pd", "Ga", "Ga", "Pd", "Pd", "Ga", "Ga", "Pd", "Pd", "Pd", "Pd", "Pd", "Pd", "Pd", "Pd", "Pd", "Pd", "Ga", "Ga", "Pd", "Pd", "Ga", "Ga", "Pd", "Pd"], "cartesian_positions_angstrom": [[-3.287, 8.654, -16.586], [-8.263, 6.014, -16.552], [1.022, 5.42, -16.474], [-6.041, 7.736, -16.37], [-4.044, 3.0, -16.392], [-1.745, 4.636, -16.337], [2.324, 7.555, -16.325], [0.167, 2.767, -16.34], [-4.059, 5.929, -16.234], [-1.26, 7.088, -16.216], [-6.194, 4.564, -16.156], [-5.497, 10.196, -16.2], [-4.2, 7.945, -14.41], [0.605, 1.177, -14.422], [2.797, 5.979, -14.292], [0.4, 7.139, -14.303], [0.075, 4.613, -14.258], [-1.67, 8.84, -14.246], [-1.714, 2.867, -14.163], [-3.78, 10.452, -14.229], [-3.919, 4.133, -14.133], [-5.735, 6.01, -14.005], [-6.505, 9.222, -13.996], [-2.214, 5.901, -13.837], [-4.428, 11.885, -12.118], [-4.217, 6.048, -11.943], [-0.136, 6.161, -11.947], [2.148, 7.624, -11.885], [-2.202, 7.856, -11.804], [-6.598, 7.566, -11.783], [-0.005, 4.594, -9.813], [-4.291, 4.607, -9.737], [-4.351, 10.69, -9.747], [-2.149, 3.066, -9.7], [2.156, 3.076, -9.648], [-2.154, 9.286, -9.54], [0.014, 6.082, -7.586], [-4.327, 6.119, -7.548], [2.155, 7.638, -7.575], [4.303, 6.108, -7.56], [-6.503, 7.624, -7.551], [-2.152, 7.618, -7.543], [-4.324, 4.586, -5.405], [-4.324, 10.701, -5.405], [0.0, 4.586, -5.405], [-2.162, 9.172, -5.405], [-6.486, 9.172, -5.405], [-2.162, 3.057, -5.405], [-2.162, 7.643, -3.243], [-6.486, 7.643, -3.243], [-2.162, 1.529, -3.243], [-4.324, 6.115, -3.243], [-8.647, 6.115, -3.243], [0.0, 6.115, -3.243], [-4.324, 4.586, -1.081], [-4.324, 10.701, -1.081], [0.0, 4.586, -1.081], [-2.162, 9.172, -1.081], [-6.486, 9.172, -1.081], [-2.162, 3.057, -1.081], [-2.162, 7.643, 1.081], [-6.486, 7.643, 1.081], [-2.162, 1.529, 1.081], [-4.324, 6.115, 1.081], [-8.647, 6.115, 1.081], [0.0, 6.115, 1.081], [-4.324, 4.586, 3.243], [-4.324, 10.701, 3.243], [0.0, 4.586, 3.243], [-2.162, 9.172, 3.243], [-6.486, 9.172, 3.243], [-2.162, 3.057, 3.243], [-2.162, 7.643, 5.405], [-6.486, 7.643, 5.405], [-2.162, 1.529, 5.405], [-4.324, 6.115, 5.405], [-8.647, 6.115, 5.405], [0.0, 6.115, 5.405], [-0.004, 4.539, 7.546], [-4.318, 4.582, 7.547], [-2.154, 9.181, 7.553], [-4.316, 10.702, 7.565], [-6.47, 9.16, 7.578], [-2.173, 3.025, 7.578], [-4.334, 6.241, 9.57], [-0.011, 6.088, 9.639], [-8.618, 6.138, 9.694], [-2.12, 7.632, 9.722], [2.144, 7.591, 9.758], [-6.503, 7.703, 9.807], [-4.351, 4.714, 11.732], [-4.14, 10.602, 11.773], [-0.043, 4.588, 11.915], [-2.32, 2.928, 11.95], [-6.394, 9.208, 12.028], [-1.904, 8.862, 12.06], [-0.754, 2.808, 13.998], [0.22, 8.832, 13.97], [-4.288, 11.897, 14.066], [-4.845, 5.973, 14.108], [2.019, 7.013, 14.182], [-4.89, 8.966, 14.218], [-0.537, 6.005, 14.217], [-7.046, 7.691, 14.273], [1.65, 4.486, 14.277], [-2.513, 7.774, 14.27], [-2.655, 4.71, 14.364], [-2.214, 10.263, 14.427], [-0.202, 4.304, 16.222], [-4.544, 7.396, 16.236], [-0.876, 7.843, 16.203], [3.346, 4.787, 16.242], [-6.67, 6.042, 16.301], [-0.414, 1.144, 16.32], [-2.349, 2.988, 16.334], [-4.738, 4.176, 16.384], [1.185, 6.384, 16.49], [1.856, 2.785, 16.513], [-2.481, 5.927, 16.488], [-3.22, 9.479, 16.552], [2.489, 7.118, 18.534], [-1.839, 10.191, 18.557], [-4.067, 11.47, 18.456], [0.267, 8.388, 18.461], [-7.032, 7.425, 18.543], [-2.721, 4.376, 18.514], [1.858, 4.662, 18.582], [-2.456, 7.736, 18.587], [-0.334, 2.976, 18.446], [-4.652, 6.056, 18.464], [-4.93, 8.83, 18.612], [-0.607, 5.767, 18.54], [-0.33, 0.992, 20.623], [-4.643, 4.07, 20.627], [1.205, 6.455, 20.66], [-3.097, 9.514, 20.69], [3.367, 4.674, 20.646], [-0.957, 7.757, 20.657], [-2.204, 2.94, 20.602], [-6.51, 6.011, 20.637], [-0.124, 4.358, 20.624], [-4.424, 7.405, 20.669], [1.812, 2.729, 20.682], [-2.479, 5.782, 20.663], [2.509, 7.063, 22.761], [-1.776, 10.134, 22.802], [-3.965, 11.4, 22.743], [0.347, 8.382, 22.772], [-6.985, 7.414, 22.787], [-2.625, 4.349, 22.77], [1.886, 4.63, 22.805], [-2.428, 7.706, 22.805], [-0.29, 2.928, 22.723], [-4.558, 5.967, 22.779], [-4.892, 8.797, 22.821], [-0.555, 5.769, 22.803], [-0.283, 0.994, 24.781], [-4.626, 4.021, 24.926], [1.312, 6.42, 24.972], [-3.034, 9.471, 24.97], [3.399, 4.644, 24.862], [-0.922, 7.682, 24.895], [-2.154, 2.933, 24.862], [-6.457, 5.982, 24.834], [-0.014, 4.317, 24.859], [-4.373, 7.388, 24.961], [1.938, 2.635, 24.998], [-2.452, 5.726, 24.947]]}, "structure_relaxed_in_r2scan": {"lattice_angstrom": [[4.324, 6.115, 0.0], [-8.647, 6.115, 0.0], [-0.678, 3.006, 43.403]], "species": ["Pd", "Pd", "Pd", "Pd", "Pd", "Pd", "Ga", "Pd", "Pd", "Ga", "Ga", "Ga", "Ga", "Ga", "Pd", "Pd", "Ga", "Pd", "Pd", "Pd", "Ga", "Pd", "Pd", "Pd", "Zn", "Zn", "Zn", "Te", "Te", "Te", "Te", "Te", "Te", "Zn", "Zn", "Zn", "Zn", "Zn", "Te", "Zn", "Te", "Te", "Te", "Te", "Te", "Zn", "Zn", "Zn", "Te", "Te", "Te", "Zn", "Zn", "Zn", "Te", "Te", "Te", "Zn", "Zn", "Zn", "Te", "Te", "Te", "Zn", "Zn", "Zn", "Te", "Te", "Te", "Zn", "Zn", "Zn", "Te", "Te", "Te", "Zn", "Zn", "Zn", "Te", "Te", "Zn", "Te", "Zn", "Zn", "Zn", "Zn", "Zn", "Te", "Te", "Te", "Te", "Te", "Te", "Zn", "Zn", "Zn", "Pd", "Pd", "Pd", "Pd", "Ga", "Pd", "Pd", "Ga", "Pd", "Pd", "Ga", "Ga", "Ga", "Ga", "Ga", "Ga", "Pd", "Pd", "Pd", "Pd", "Pd", "Pd", "Pd", "Pd", "Ga", "Ga", "Pd", "Pd", "Ga", "Ga", "Pd", "Pd", "Pd", "Pd", "Pd", "Pd", "Pd", "Pd", "Pd", "Pd", "Ga", "Ga", "Pd", "Pd", "Ga", "Ga", "Pd", "Pd", "Ga", "Ga", "Pd", "Pd", "Ga", "Ga", "Pd", "Pd", "Pd", "Pd", "Pd", "Pd", "Pd", "Pd", "Pd", "Pd", "Ga", "Ga", "Pd", "Pd", "Ga", "Ga", "Pd", "Pd"], "cartesian_positions_angstrom": [[-3.279, 8.569, -16.551], [-8.223, 5.956, -16.458], [1.102, 5.299, -16.364], [-6.038, 7.725, -16.351], [-4.019, 2.961, -16.325], [-1.728, 4.665, -16.352], [2.275, 7.499, -16.328], [0.107, 2.701, -16.388], [-4.106, 5.838, -16.206], [-1.242, 7.09, -16.234], [-6.211, 4.481, -16.146], [-5.442, 10.149, -16.286], [-4.284, 7.845, -14.426], [0.612, 1.287, -14.436], [2.867, 6.098, -14.201], [0.334, 7.056, -14.265], [-0.092, 4.588, -14.238], [-1.704, 8.805, -14.192], [-1.857, 2.879, -14.188], [-3.872, 10.324, -14.21], [-4.02, 4.122, -14.056], [-5.902, 5.941, -13.986], [-6.591, 9.385, -14.073], [-2.382, 5.975, -13.86], [-4.189, 11.884, -12.178], [-4.271, 6.105, -11.974], [-0.087, 6.142, -11.914], [2.221, 7.577, -11.904], [-2.149, 7.791, -11.748], [-6.525, 7.744, -11.809], [0.007, 4.584, -9.779], [-4.287, 4.626, -9.762], [-4.293, 10.749, -9.754], [-2.15, 3.062, -9.745], [2.206, 3.138, -9.615], [-2.137, 9.301, -9.538], [0.02, 6.089, -7.593], [-4.305, 6.113, -7.571], [2.16, 7.651, -7.58], [4.321, 6.132, -7.57], [-6.471, 7.638, -7.547], [-2.138, 7.627, -7.534], [-4.324, 4.586, -5.405], [-4.324, 10.701, -5.405], [0.0, 4.586, -5.405], [-2.162, 9.172, -5.405], [-6.486, 9.172, -5.405], [-2.162, 3.057, -5.405], [-2.162, 7.643, -3.243], [-6.486, 7.643, -3.243], [-2.162, 1.529, -3.243], [-4.324, 6.115, -3.243], [-8.647, 6.115, -3.243], [0.0, 6.115, -3.243], [-4.324, 4.586, -1.081], [-4.324, 10.701, -1.081], [0.0, 4.586, -1.081], [-2.162, 9.172, -1.081], [-6.486, 9.172, -1.081], [-2.162, 3.057, -1.081], [-2.162, 7.643, 1.081], [-6.486, 7.643, 1.081], [-2.162, 1.529, 1.081], [-4.324, 6.115, 1.081], [-8.647, 6.115, 1.081], [0.0, 6.115, 1.081], [-4.324, 4.586, 3.243], [-4.324, 10.701, 3.243], [0.0, 4.586, 3.243], [-2.162, 9.172, 3.243], [-6.486, 9.172, 3.243], [-2.162, 3.057, 3.243], [-2.162, 7.643, 5.405], [-6.486, 7.643, 5.405], [-2.162, 1.529, 5.405], [-4.324, 6.115, 5.405], [-8.647, 6.115, 5.405], [0.0, 6.115, 5.405], [0.003, 4.538, 7.54], [-4.309, 4.582, 7.542], [-2.149, 9.182, 7.572], [-4.319, 10.699, 7.573], [-6.471, 9.15, 7.596], [-2.166, 3.02, 7.604], [-4.322, 6.225, 9.593], [0.004, 6.09, 9.643], [-8.648, 6.106, 9.744], [-2.108, 7.626, 9.712], [2.149, 7.6, 9.783], [-6.511, 7.666, 9.793], [-4.32, 4.702, 11.745], [-4.141, 10.519, 11.796], [-0.034, 4.56, 11.881], [-2.254, 2.907, 12.022], [-6.438, 9.146, 12.035], [-1.817, 8.83, 12.059], [-0.554, 2.785, 14.05], [0.295, 8.757, 13.99], [-4.245, 11.793, 14.098], [-4.731, 5.974, 14.145], [2.12, 7.041, 14.181], [-4.897, 8.9, 14.14], [-0.524, 5.973, 14.168], [-6.971, 7.559, 14.206], [1.75, 4.572, 14.223], [-2.452, 7.819, 14.264], [-2.596, 4.663, 14.328], [-2.121, 10.285, 14.415], [-0.177, 4.344, 16.211], [-4.53, 7.425, 16.27], [-0.889, 7.813, 16.24], [3.312, 4.763, 16.295], [-6.637, 6.071, 16.297], [-0.436, 1.091, 16.345], [-2.306, 3.028, 16.315], [-4.755, 4.134, 16.391], [1.172, 6.428, 16.453], [1.796, 2.787, 16.408], [-2.523, 5.936, 16.419], [-3.247, 9.522, 16.489], [2.456, 7.126, 18.527], [-1.874, 10.202, 18.54], [-4.051, 11.468, 18.47], [0.286, 8.41, 18.466], [-7.069, 7.454, 18.509], [-2.738, 4.414, 18.489], [1.856, 4.681, 18.55], [-2.45, 7.769, 18.536], [-0.35, 2.978, 18.429], [-4.657, 6.034, 18.47], [-4.968, 8.805, 18.549], [-0.632, 5.76, 18.494], [-0.381, 1.008, 20.607], [-4.686, 4.083, 20.63], [1.156, 6.478, 20.646], [-3.13, 9.524, 20.672], [3.36, 4.681, 20.628], [-0.977, 7.78, 20.649], [-2.223, 2.992, 20.589], [-6.53, 6.059, 20.629], [-0.13, 4.365, 20.61], [-4.429, 7.407, 20.652], [1.79, 2.75, 20.658], [-2.492, 5.817, 20.656], [2.474, 7.083, 22.743], [-1.807, 10.158, 22.813], [-3.972, 11.415, 22.73], [0.343, 8.404, 22.775], [-7.031, 7.448, 22.793], [-2.654, 4.374, 22.775], [1.892, 4.649, 22.772], [-2.418, 7.736, 22.814], [-0.319, 2.938, 22.718], [-4.574, 5.964, 22.781], [-4.914, 8.778, 22.801], [-0.576, 5.755, 22.804], [-0.322, 1.023, 24.784], [-4.684, 4.008, 24.99], [1.255, 6.438, 24.93], [-3.11, 9.508, 24.948], [3.372, 4.696, 24.845], [-0.923, 7.699, 24.923], [-2.176, 2.99, 24.902], [-6.482, 6.024, 24.851], [-0.027, 4.302, 24.869], [-4.41, 7.403, 24.961], [1.934, 2.683, 25.014], [-2.51, 5.783, 24.927]]}}], "notes_on_the_results": {"notes": ["the calculated gap is 0.2 to 0.4 eV narrower than the measured one"]}, "run_times": ["structure search with the learned potential PET-MAD (168 atoms): 884 s on 16 vCPUs (AMD EPYC).", "r²SCAN relaxation in our DFT code (168 atoms): 442 s on 16 vCPUs (AMD EPYC).", "r²SCAN single point in our DFT code (168 atoms): 908 s on 60 vCPUs (AMD EPYC)."]}